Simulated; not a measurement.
{"formula": "SnGeO3", "space_group": "P2_1/c", "property": "orbital make-up of the electronic states", "method": {"name": "r²SCAN+rVV10, with Löwdin's projections of the states", "program": "our DFT code", "known_error": "In our tests on 61 crystals, our DFT code and VASP agreed within 0.05 eV on a centre and 1 point on a share nine times in ten, but another choice of orbitals often changes a share by 10 to 60% of itself, and typically moves a centre by 0.1 eV, or by 0.3 for an early metal's d and 0.7 for a metal's p."}, "notes": ["Our DFT code projects the states on free atoms' orbitals, made orthogonal by Löwdin's method, and our own script averages over energy, so counts and shares are approximate.", "A shell's centre is the mean energy of the middle 80% of its filled states, over all its element's atoms, and its marks are the means around their 10% and 90% points. Its count includes its share of the bonds, so a formally empty shell has one too.", "What a shell has below the lowest energy that is counted, as in the 2s bands of N, O and F, is left out, so its count can be short.", "Energies are from the valence-band top, and states are counted down to −12 eV, or −17 for Sn 5s and Ge 4s. A shell may have gaps between its marks, so its centre is a mean and needn't be a level. Weight in a distant band can pull a mark far out, and the centre too.", "The shares of the highest filled and the lowest empty state are means over any states that are degenerate with them. Those within 0.3 eV can differ, since a flatter band nearby can outweigh that state.", "The rest of the states lies in shells that aren't named, such as most elements' outer s, or in no orbital, as between the atoms.", "These states are calculated without spin–orbit coupling, which would split Sn 5p.", "The remaining notes are on the crystal's structure and ground state.", "The gap in r²SCAN+rVV10 is typically 20 to 30% too narrow, by our tests."], "caution": "The crystal's structure or ground state is in some doubt; see the notes after the results.", "structure": {"cell": {"a": 6.874, "b": 9.084, "c": 5.8, "beta": 104.42}, "sites": [["Sn", "4e", 0.1307, 0.0793, 0.2857], ["Ge", "4e", 0.2852, 0.7367, 0.5172], ["O", "4e", 0.1024, 0.6236, 0.9642], ["O", "4e", 0.1573, 0.5687, 0.4745], ["O", "4e", 0.435, 0.7427, 0.8121]], "relaxed_in": "r²SCAN+rVV10", "starting_structure": "a calculated one from the Alexandria database"}, "values": {"filled_shells": {"Sn 5s": {"electrons_per_atom": 1.7, "centre_eV": -3.91, "lower_mark_eV": -7.8, "upper_mark_eV": -0.4}, "Sn 5p": {"electrons_per_atom": 1.1, "centre_eV": -3.09, "lower_mark_eV": -6.0, "upper_mark_eV": -0.5}, "Ge 4s": {"electrons_per_atom": 0.5, "centre_eV": -8.79, "lower_mark_eV": -9.8, "upper_mark_eV": -6.2}, "Ge 4p": {"electrons_per_atom": 1.0, "centre_eV": -5.72, "lower_mark_eV": -7.6, "upper_mark_eV": -3.9}, "O 2p": {"electrons_per_atom": 5.0, "centre_eV": -4.14, "lower_mark_eV": -7.5, "upper_mark_eV": -2.2}}, "shares_within_0.3_eV_of_the_valence_band_top_percent": {"Sn 5s": 38, "O 2p": 37, "Sn 5p": 22, "Ge 4p": 1, "the rest": 2}, "shares_within_0.3_eV_of_the_conduction_band_bottom_percent": {"Sn 5p": 61, "O 2p": 9, "Ge 4s": 9, "Ge 4p": 5, "Sn 5s": 1, "the rest": 15}, "shares_of_the_highest_filled_state_percent": {"Sn 5s": 40, "O 2p": 39, "Sn 5p": 19, "the rest": 1}, "shares_of_the_lowest_empty_state_percent": {"Sn 5p": 64, "Ge 4s": 7, "O 2p": 7, "Ge 4p": 5, "Sn 5s": 1, "the rest": 15}}, "ground_state": {"method": "r²SCAN+rVV10", "program": "our DFT code", "energy_above_hull_meV_per_atom": 128, "magnetic_order": "none"}, "notes_on_the_results": {"notes": ["The remaining notes are on the crystal's structure and ground state.", "Another structure of this formula, one from OQMD in space group R-3, lies 106 meV per atom below the crystal."]}, "run_times": {"this_property": ["Our DFT code, r²SCAN+rVV10 single point with density of states (20 atoms, 60 k-points, 540-point k-mesh for the density of states): 53 s on 16 vCPUs (AMD EPYC)."]}}